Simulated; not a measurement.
{"formula": "NaLi3(NH2)4", "space_group": "I-4", "property": "surface energy and band edges", "of": {"face": "(1 0 1)", "terminations": ["half a plane of Na, with H at 0.18 Å beneath it as cut", "half a plane of Na, with N at 0.43 Å beneath it as cut"]}, "method": {"name": "r²SCAN on a slab", "program": "dft"}, "notes": ["The cut leaves half of one plane on each side, and a face that ends in a whole plane can have very different values.", "The cut breaks 9.6 Li–N (2.04 to 2.08 Å) and 6.4 Na–N (2.48 Å) bonds per nm², for the two new faces together.", "The slab's two sides differ, so its energy and stress are their means, and any pair of numbers is in the order of the terminations.", "The slab is bare and stoichiometric. A learned potential (PET-OMat) chose its cut.", "The remaining notes are on the crystal's structure and ground state.", "The gap in r²SCAN is typically 20 to 30% too narrow, by our tests."], "caution": "Some of these results are doubtful; see the notes after them.", "values": {"mean_surface_energy_J_per_m2": null, "ionisation_energy_eV": null, "electron_affinity_eV": null}, "structure": {"cell": {"a": 4.993, "c": 11.474}, "sites": [["Na", "2a", 0, 0, 0], ["Li", "2c", 0, 0.5, 0.25], ["Li", "4e", 0, 0, 0.2386], ["N", "8g", 0.2322, 0.2584, 0.3519], ["H", "8g", 0.0771, 0.6767, 0.6383], ["H", "8g", 0.0958, 0.2566, 0.4184]], "relaxed_in": "r²SCAN", "starting_structure": "a calculated one from the Materials Project", "slab": {"atoms": 160, "thickness_A": 22.9, "surface_cell": {"a": 6.74, "b": 9.76, "gamma": 108.1}}}, "ground_state": {"method": "r²SCAN", "program": "dft", "energy_above_hull_meV_per_atom": 0, "magnetic_order": "none"}, "notes_on_the_results": {"notes": ["As cut, the slab has an electric field inside, from a polar cut or from charge that passes between its sides, and it wasn't relaxed. Another termination of this face needn't have one. Such a field tilts a slab's levels, and makes its energy depend on its thickness. So its figures are unreliable, and none is given as a value."], "on_the_method": {"known_error": "None applies, since it gives no value."}}, "run_times": {"this_property": ["The learned potential PET-OMat, first guess at the structure, which DFT may not use (16 atoms): 15 s on 4 vCPUs (AMD EPYC).", "The learned potential PET-OMat, screening and relaxations of candidate slabs, 4 runs (at most 128 atoms): from 4.1 min (1 face) to 20 min (13 faces) on 16 vCPUs, summing to 38 min.", "r²SCAN relaxation in a fixed cell, 4 runs (9 k-points, cell with vacuum): from 33 s (64 atoms, 6 steps) to 77 s (96 atoms, 8 steps) on 16 vCPUs (Intel Xeon), summing to 3.8 min.", "r²SCAN single point, 21 runs: from 5 s (64 atoms, 4 k-points, cell with vacuum) to 9.3 min (160 atoms, 54 k-points, cell with vacuum) on 16 vCPUs, summing to 29 min.", "r²SCAN single point, 4 runs: from 9 s (16 atoms, 63 k-points) to 17 s (32 atoms, 45 k-points) on 4 vCPUs (Intel Xeon), summing to 53 s.", "r²SCAN single point with band energies, 2 runs (96 atoms, 9 k-points, bands at 20 k-points, cell with vacuum): 46 to 87 s each on 16 vCPUs (Intel Xeon).", "r²SCAN single point with band energies, 2 runs (16 atoms, bands at 1 k-point): 5 s (32 k-points) and 8 s (75 k-points) on 4 vCPUs (Intel Xeon).", "HSE06 single point, 3 runs: from 7 s (16 atoms, 32 k-points) to 57 s (64 atoms, 4 k-points, cell with vacuum) on 16 vCPUs (Intel Xeon), summing to 1.9 min.", "Together these used 20 vCPU-hours.", "These runs were for 6 cuts of its faces together."]}}